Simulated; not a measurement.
{"formula": "Mg4ZnGa2", "space_group": "Cmcm", "property": "relaxed structure and formation energy", "method": {"name": "r²SCAN", "program": "dft", "known_error": "On alloys and other crystals with few anions or none in our tests, it missed measured formation enthalpies by 0.05 eV per atom and volumes by 1.5% on average. Its competing phases and elements may have used any of our builds. Put on one zero, their energies agreed within 0.13 meV per atom in nine of ten, but about one magnetic run in fifty ended in another state."}, "notes": ["A learned potential took the relaxation's first steps, and DFT finished it. No distortion of lower symmetry was looked for, except any that an order of spins or orbitals brings, so the crystal may be unstable against one.", "The hull is built from a list of measured and predicted phases of these elements, in the same method. Most of those were relaxed by a learned potential and then loosely by DFT, which in a few left the potential's cell as it was.", "The states at the Fermi level are averaged over about 0.1 eV.", "A label such as Mg1 counts that element's sites, in the structure's order.", "The formation energy is relative to hcp Mg, hcp Zn and α-Ga.", "Our list of phases has no other structure of this formula, so none was compared."], "structure": {"cell": {"a": 4.345, "b": 8.813, "c": 14.307}, "sites": [["Mg", "4a", 0, 0, 0], ["Mg", "4c", 0, 0.3152, 0.25], ["Mg", "8f", 0, 0.3754, 0.6415], ["Zn", "4c", 0, 0.0001, 0.25], ["Ga", "8f", 0, 0.3042, 0.0549]], "relaxed_in": "r²SCAN", "before_relaxation": {"source": "a calculated one from the Alexandria database", "space_group": "Cmcm", "cell": {"a": 4.518, "b": 8.704, "c": 14.348}, "sites": [["Mg", "4a", 0, 0, 0], ["Mg", "4c", 0, 0.3229, 0.25], ["Mg", "8f", 0, 0.3621, 0.6429], ["Zn", "4c", 0, 0.0021, 0.25], ["Ga", "8f", 0, 0.3122, 0.0549]]}}, "values": {"formation_energy_eV_per_atom": -0.061, "energy_above_hull_meV_per_atom": 98, "cohesive_energy_eV_per_atom": 2.06, "band_gap_eV": 0.0, "states_at_fermi_level_per_eV_per_atom": 0.31, "unenhanced_sommerfeld_coefficient_mJ_per_K2_per_mol_of_atoms": 0.73, "density_g_per_cm3": 3.66, "volume_Å3_per_atom": 19.57, "magnetic_order": "none", "dimensions_of_bonding": 3, "is_polar": false, "nearest_neighbours_Å": {"Mg–Zn": 2.72, "Mg–Ga": 2.79}, "neighbours": {"Mg1": "6 Ga (2 at 2.79 and 4 at 2.88 Å) and 4 Mg at 3.17 Å", "Mg2": "3 Zn (2 at 2.72 and 1 at 2.78 Å), 2 Ga at 2.79 Å and 6 Mg (2 at 3.14 and 4 at 3.15 Å)", "Mg3": "4 Ga (1 at 2.88, 2 at 2.96 and 1 at 3.08 Å), 2 Zn at 2.89 Å and 6 Mg at 3.10 to 3.17 Å", "Zn": "7 Mg (2 at 2.72, 1 at 2.78 and 4 at 2.89 Å)", "Ga": "8 Mg at 2.79 to 3.08 Å and 2 Ga at 2.85 Å"}, "shortest_distances_of_other_pairs_Å": {"Zn–Ga": 3.87}, "lowest_mixture_of_other_formulas": [{"formula": "Mg2Ga", "space_group": "P-62c", "share_of_atoms": 0.643, "formation_energy_eV_per_atom": -0.154, "structure_is_from": "the Materials Project"}, {"formula": "MgZn2", "space_group": "P6_3/mmc", "share_of_atoms": 0.214, "formation_energy_eV_per_atom": -0.165, "structure_is_from": "the Materials Project"}, {"formula": "MgGa", "space_group": "Cmcm", "share_of_atoms": 0.143, "formation_energy_eV_per_atom": -0.173, "structure_is_by_analogy": true}], "energy_above_that_mixture_meV_per_atom": 98}, "notes_on_the_results": {"notes": ["No moments survive from a start with parallel spins."]}, "run_times": {"relaxation_and_ground_state": ["The learned potential PET-MAD, first guess at the structure, which DFT may not use (14 atoms): 17 s on 4 vCPUs (AMD EPYC).", "r²SCAN single point, 3 runs (14 atoms): from 15 s (120 k-points, light settings) to 31 s (40 k-points, spin-polarised) on 4 vCPUs (Intel Xeon), summing to 74 s.", "r²SCAN single point (14 atoms, 384 k-points): 15 s on 16 vCPUs (Intel Xeon).", "r²SCAN relaxation, 2 runs (14 atoms, 5 steps): 19 s (225 k-points) and 27 s (384 k-points) on 16 vCPUs (Intel Xeon).", "r²SCAN single point with band energies (14 atoms, 225 k-points, bands at 170 k-points): 26 s on 16 vCPUs (Intel Xeon).", "Together these used 29 vCPU-minutes."]}}